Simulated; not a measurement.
{"formula": "K3Pr2HoS6", "space_group": "C2/m", "property": "Bader charges", "method": {"name": "r²SCAN+rVV10, with Bader's analysis of the density", "program": "our DFT code", "known_error": "In our tests on ten compounds of lanthanides with 4f in the core, our DFT code's charge on the lanthanide was 0.03 to 0.08 e higher than VASP's, and no other element's differed by more."}, "notes": ["A Bader charge is not an oxidation state: in a salt it's usually smaller, and in an alloy it also counts how the atoms share the space.", "Our own script averages the atoms' charges, and gives any maximum of the density on a bond between two like atoms of a non-metal or metalloid to those atoms.", "The remaining notes are on the crystal's structure and ground state.", "Pr and Ho are calculated as trivalent, with their 4f electrons held in the core, so those moments and levels are left out. Their PAW files are pslibrary's, regenerated with an added f projector that was set by agreement with VASP.", "The gap in r²SCAN+rVV10 is usually too narrow, but the 4f levels that are left out, above all Pr's and Tb's, can really lie inside a wide gap, and make the real one narrower still."], "structure": {"cell": {"a": 7.167, "b": 12.413, "c": 7.666, "beta": 108.18}, "sites": [["K", "2a", 0, 0, 0], ["K", "4g", 0, 0.3319, 0], ["Pr", "4h", 0, 0.1665, 0.5], ["Ho", "2d", 0, 0.5, 0.5], ["S", "4i", 0.2485, 0, 0.7092], ["S", "8j", 0.2304, 0.3393, 0.7092]], "relaxed_in": "r²SCAN+rVV10", "starting_structure": "a calculated one from the Alexandria database"}, "values": {"mean_charges_e": {"K": 0.81, "Pr": 1.97, "Ho": 1.98, "S": -1.39}, "mean_basin_volumes_Å3": {"K": 21.0, "Pr": 19.9, "Ho": 15.6, "S": 34.3}}, "ground_state": {"method": "r²SCAN+rVV10", "program": "our DFT code", "energy_above_hull_meV_per_atom": 6, "magnetic_order_without_4f_moments": "none"}, "run_times": {"this_property": ["Our DFT code, r²SCAN+rVV10 single point with Bader charges (12 atoms, 120 k-points): 8 s on 16 vCPUs (AMD EPYC)."]}}